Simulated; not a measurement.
{"formula": "Ca2GaSbO6", "space_group": "P2_1/c", "property": "elastic stiffness", "method": {"name": "r²SCAN, from the stresses under strains of about 1% with the atoms relaxed, at 0 K", "program": "dft", "known_error": "In our tests of r²SCAN on semiconductors and insulators without moments, the bulk modulus was typically 6% from the measured one (167 crystals), and the shear modulus 4%, mostly too high (57)."}, "notes": ["The constants are the independent ones, in Voigt's notation, with x along a and y in the plane of a and b.", "The first three moduli are a polycrystal's, as Hill's means of Reuss's and Voigt's bounds, and they give the sound speeds and the Debye temperature. The hydrostatic bulk modulus is a single crystal's, in the limit of zero pressure. The minimum conductivity is Cahill's estimate of what vibrations alone would carry in the same solid fully disordered, at high temperature, and isn't the crystal's.", "An elastically stable crystal can still have unstable vibrations.", "The values leave out spin–orbit coupling.", "The remaining notes are on the crystal's structure and ground state.", "The gap in r²SCAN is typically 20 to 30% too narrow, by our tests."], "structure": {"cell": {"a": 5.403, "b": 5.51, "c": 9.382, "beta": 124.98}, "sites": [["Ca", "4e", 0.2378, 0.0476, 0.7492], ["Ga", "2a", 0, 0, 0], ["Sb", "2d", 0.5, 0, 0.5], ["O", "4e", 0.1601, 0.2058, 0.4551], ["O", "4e", 0.2505, 0.7072, 0.454], ["O", "4e", 0.3372, 0.0256, 0.25]], "relaxed_in": "r²SCAN", "starting_structure": "a calculated one from the Alexandria database"}, "values": {"bulk_modulus_GPa": 175, "shear_modulus_GPa": 90.5, "young_modulus_GPa": 231, "poisson_ratio": 0.28, "elastically_stable": true, "elastic_constants_GPa": {"C11": 285, "C12": 114, "C13": 121, "C22": 293, "C23": 120, "C33": 282, "C44": 117, "C55": 97.3, "C66": 76.5, "C15": 6.0, "C25": 4.7, "C35": -7.4, "C46": 6.2}, "density_g_per_cm3": 5.33, "hydrostatic_bulk_modulus_GPa": 175, "bulk_modulus_bounds_GPa": [175, 175], "shear_modulus_bounds_GPa": [89.3, 91.7], "universal_anisotropy_index": 0.14, "bulk_over_shear_modulus": 1.93, "young_moduli_along_x_y_z_GPa": [216, 225, 209], "linear_compressibilities_along_x_y_z_per_TPa": [1.96, 1.87, 1.9], "longitudinal_sound_speed_km_per_s": 7.44, "transverse_sound_speed_km_per_s": 4.12, "mean_sound_speed_km_per_s": 4.59, "debye_temperature_K": 606, "minimum_lattice_thermal_conductivity_W_per_m_K": 1.7}, "ground_state": {"method": "r²SCAN", "program": "dft", "energy_above_hull_meV_per_atom": 0, "magnetic_order": "none"}, "run_times": {"this_property": ["r²SCAN relaxation in a fixed cell for the elastic constants, 9 runs (20 atoms, 90 k-points): from 9 s (1 step) to 24 s (5 steps) on 16 vCPUs, summing to 2.4 min."]}}